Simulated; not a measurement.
{"formula": "Ba5In2Al2IrO13Cl", "space_group": "P6_3/mmc", "property": "magnetic ground state among collinear orders", "method": {"name": "r²SCAN", "program": "dft", "known_error": "On insulators without a U in our tests, it told rightly whether a magnet has a net moment or is an antiferromagnet in 124 of 135, missed measured ordered moments by 0.4 μB on average, and gave an order to 9 of 22 that really have none. Its competing phases and elements may have used any of our builds. Put on one zero, their energies agreed within 0.13 meV per atom in nine of ten, but about one magnetic run in fifty ended in another state."}, "notes": ["The moments are spins alone, and a site's is that within a sphere whose radius is about 0.4 of its atom's shortest bond. That holds only a third to three quarters of a 4d or 5d ion's spin.", "A label such as O2 counts that element's sites, in the structure's order.", "With spin–orbit coupling a gap in r²SCAN is usually too narrow, so it needn't be nearer the real one than the gap without.", "The magnetic orders were compared without spin–orbit coupling, which is strong on Ir, and can change which is lowest.", "The nearest spins form triangles, whose three spins can't all be opposed. So a non-collinear order, which this search leaves out, may be lower."], "caution": "Some of these results are doubtful; see the notes after them.", "structure": {"cell": {"a": 5.874, "c": 25.231}, "sites": [["Ba", "2b", 0, 0, 0.25], ["Ba", "4f", "1/3", "2/3", 0.0399], ["Ba", "4f", "1/3", "2/3", 0.6307], ["In", "4e", 0, 0, 0.1122], ["Al", "4f", "1/3", "2/3", 0.1817], ["Ir", "2a", 0, 0, 0], ["O", "2c", "1/3", "2/3", 0.25], ["O", "12k", 0.1548, 0.3096, 0.5474], ["O", "12k", 0.1734, 0.3468, 0.1551], ["Cl", "2d", "1/3", "2/3", 0.75]], "relaxed_in": "r²SCAN", "starting_structure": "a measured one from the Crystallography Open Database"}, "values": {"magnetic_order": "antiferromagnetic", "kind_of_order_is_decided_in_this_method": true, "net_moment_μB_per_formula_unit": 0.0, "site_moments_μB": {"Ir": [0.83, -0.83], "O2": [0.11, -0.11]}, "with_spin_orbit": {"sizes_of_spin_moments_μB": {"Ir": 0.79}}, "without_it_on_the_same_k_points": {"sizes_of_spin_moments_μB": {"Ir": 0.83}}, "list_of_orders": [{"order": "the ground state's order (spins opposed in 2/3 of the Ir–Ir pairs at 5.87 Å and all at 12.62 Å)", "energy_meV_per_magnetic_atom": -6.9}, {"order": "spins opposed in 2/3 of the Ir–Ir pairs at 5.87 Å and none at 12.62 Å", "energy_meV_per_magnetic_atom": -6.9}, {"order": "spins opposed in 2/3 of the Ir–Ir pairs at 5.87 Å and half at 12.62 Å", "energy_meV_per_magnetic_atom": -6.9}, {"order": "spins opposed in none of the Ir–Ir pairs at 5.87 Å and all at 12.62 Å", "energy_meV_per_magnetic_atom": 0.0}, {"order": "parallel spins", "energy_meV_per_magnetic_atom": 0}]}, "ground_state": {"method": "r²SCAN", "program": "dft", "energy_above_hull_meV_per_atom": 0}, "notes_on_the_results": {"notes": ["The values with spin–orbit coupling rest on a further run, with no atom moved and the spins started along c. All the others leave it out. A first run with the coupling lost most or all of the spin moments, or their order, so the values with it are from a repeat, which started from larger moments and ended lower in energy.", "By their coarse meshes of k-points, the list's energies can be several meV off.", "Spins are opposed in 2/3 of the Ir–Ir pairs at 5.87 Å. The spins form alternating (102) layers, 4.7 Å apart.", "This is the lowest state found from seven collinear starts. The list's distances and energies, per Ir, are from rougher runs with fewer k-points, on the structure relaxed from parallel spins. With the full k-points, and relaxed only where that promised a gain, this state lies 6.9 meV per Ir below parallel spins. Relaxing this order promised next to no gain, so its structure is the one to which the parallel start relaxed. The list leaves out further states, from 0.0 up.", "The ground state's band edges weren't searched for again with spin–orbit coupling, so its gap with that may be too wide.", "Without a U, the gap in r²SCAN of a compound with moments on an open d shell can be several times too narrow.", "By the formula's charges, its Ir has four 5d electrons, and in an octahedron spin–orbit coupling usually leaves such an ion with no moment (J = 0). So the real crystal may well have no moments on Ir, and no order of them. In our tests K₂OsBr₆ and Ba₂YIrO₆ kept their moments even with the coupling, though both are really non-magnetic (Warzanowski et al., doi:10.1103/PhysRevB.108.125120, 2023; and Hammerath et al., arXiv:1707.06027, 2017)."]}}